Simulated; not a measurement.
{"material": "amorphous Nd₀.₅Zn₀.₅O₀.₉₁N₀.₂₃ on monolayer WSe₂", "family": "amorphous insulators on monolayer channels", "design": {"channel": "WSe2", "host": "Zn", "guest": "Nd", "share": 0.5, "nitrogen": 0.2}, "what": "one periodic stack of amorphous Nd₀.₅Zn₀.₅O₀.₉₁N₀.₂₃ and monolayer WSe₂, with two interfaces", "formula": "Nd31W12Zn31H8N15O59Se24", "method": "A stack is periodic, with one perfect trigonal prismatic sheet of 12 formula units between the two faces of a film of the insulator. The film was melted and quenched alone by the learned potential PET-MAD, with every mass set to 25 u, and four hydrogens on each face, which extra anions balance (two H₂O in an oxide). Restraints kept it within 21 Å, the anions apart, and each hydrogen on an anion near its face. That potential, with D3's dispersion, laid the sheet on the film and set the stack's height. Then r²SCAN+rVV10 relaxed its atoms for up to about eight steps at Γ, and r²SCAN at one other k-point lined up the sheet and the film's middle by the potentials at their atoms. The insulator's edges are medians over 5 cells of the glass alone, which PET-MAD quenched and r²SCAN relaxed. They are from PBE0 with 1/ε∞ of exact exchange, in one snapshot of PET-MAD's zero-point and 300 K vibrations. The sheet is cut from the 2H crystal, as r²SCAN+rVV10 relaxes that. Its edges are the free sheet's in HSE06, each moved as spin–orbit coupling moves r²SCAN's. The code is our DFT code, but for the crystal, the spin–orbit shifts and the glass's ε∞, which are VASP's.", "check_against_measurements": {"summary": "This method failed its check, against 20 barriers for holes by photoemission on MoS₂ and WS₂ of one or more layers. A change of insulator was 1.31 eV off (root mean square), where 0.5 was allowed and predicting no change gives 1.28. The values were 1.0 eV off, and the worst, one each of TiO₂ and ZnO, 2.5 eV. Three changes of channel on silica were 0.95 eV off, against 0.57. Six conduction edges by internal photoemission were from 0.4 eV too low to 1.4 eV too high. These figures are from before hydrogen was tethered to the anions in the melt. The channel's gap, which the barrier for electrons subtracts, is unchecked, as are the density, the permittivity and the bonds.", "properties": {}}, "known_limit": "Where our DFT code holds a lanthanide's 4f shell in the core, it uses pslibrary's PAW files with an added f projector. That projector was set by agreement with VASP, so a repeat in VASP isn't wholly independent.", "caveats": ["The barriers rest on the dipoles of the film's faces, which the potential and the assumed amount of hydrogen set, and the standard errors leave that out. The potential feels no long-range field, and nothing keeps a film unpolarised. So a stack's barriers are for the film's middle, between faces whose own can differ by 2 eV. An insulator that is grown on a sheet may meet it quite differently, and its screening of the sheet's gap isn't included.", "A stack has a gap if r²SCAN gives it over 0.3 eV at its one k-point. The others are averaged in, and the mean is unsound if they are the majority.", "The learned potential treated Nd as La. DFT has Nd with its 4f shell in the core, so the edges leave out any 4f levels.", "By our own rule, a cell is partly crystallised if its cations' strongest Bragg peak is over half a perfect crystal's. Glassy ones have 0.15 to 0.4 of it, and some lie between.", "The hybrid's gaps of these glasses can miss those of real films by about 2 eV either way. Silica's is 9.9 eV against a measured 8.9 (Afanas'ev and Stesmans, 2000).", "The quick quench leaves defects in some films, such as molecules of water, or silicon with under four anions."], "this_stack": {"electron_barrier_ev": 1.943, "hole_barrier_ev": -0.583, "r2scan_gap_at_one_k_point_ev": 0.253}, "mean_of_all_stacks": {"electron_barrier_ev": 1.519, "hole_barrier_ev": -0.146, "percent_with_a_gap": 81.25}, "partly_crystallised": false, "strongest_bragg_peak_of_the_cations": 0.201, "closest_pair_across_without_hydrogen": {"atoms": "Se–O", "angstrom": 3.1}, "hydrogens_on_no_anion": 0, "oxygens_with_two_or_more_hydrogens": 0, "quench_ps": 15.6, "structure_from_learned_potential": {"lattice_angstrom": [[11.424, 0.0, 0.0], [-5.712, 9.894, 0.0], [0.0, 0.0, 27.003]], "sites_fractional": [["W", 0.1664, 0.6522, 0.0545], ["Se", 0.8312, 0.3175, 0.9928], ["Se", 0.8322, 0.3183, 0.1168], ["W", 0.3316, 0.9849, 0.0537], ["Se", 0.9987, 0.6499, 0.9923], ["Se", 0.9992, 0.6548, 0.1138], ["W", 0.1692, 0.1518, 0.0524], ["Se", 0.8291, 0.8158, 0.9915], ["Se", 0.8349, 0.8199, 0.1162], ["W", 0.3345, 0.4852, 0.056], ["Se", 0.9985, 0.1519, 0.9922], ["Se", 0.0011, 0.1482, 0.1122], ["W", 0.4984, 0.8169, 0.0557], ["Se", 0.1686, 0.4851, 0.9951], ["Se", 0.1642, 0.4843, 0.1166], ["W", 0.4971, 0.317, 0.0556], ["Se", 0.1671, 0.9848, 0.9906], ["Se", 0.1643, 0.9848, 0.1143], ["W", 0.6658, 0.6538, 0.0557], ["Se", 0.3361, 0.322, 0.9927], ["Se", 0.3299, 0.3153, 0.1168], ["W", 0.8312, 0.9816, 0.0535], ["Se", 0.499, 0.6515, 0.9939], ["Se", 0.4994, 0.6521, 0.1179], ["W", 0.6655, 0.1523, 0.0553], ["Se", 0.3337, 0.8173, 0.993], ["Se", 0.3306, 0.8186, 0.1158], ["W", 0.8323, 0.4838, 0.0547], ["Se", 0.5003, 0.153, 0.9932], ["Se", 0.4959, 0.1488, 0.1166], ["W", 0.9985, 0.8201, 0.0526], ["Se", 0.6641, 0.4857, 0.9954], ["Se", 0.6662, 0.485, 0.1165], ["W", 0.9978, 0.3184, 0.0544], ["Se", 0.6632, 0.9834, 0.9944], ["Se", 0.6681, 0.9856, 0.1162], ["O", 0.8727, 0.7228, 0.8432], ["O", 0.1615, 0.6814, 0.8042], ["O", 0.259, 0.4966, 0.4732], ["O", 0.3007, 0.2966, 0.6221], ["N", 0.2154, 0.3107, 0.2788], ["Zn", 0.9485, 0.9009, 0.8238], ["O", 0.1019, 0.4875, 0.8811], ["O", 0.6147, 0.1188, 0.4945], ["Nd", 0.3012, 0.9039, 0.7899], ["O", 0.3511, 0.0848, 0.857], ["Nd", 0.0667, 0.594, 0.7184], ["Zn", 0.7794, 0.127, 0.4703], ["Nd", 0.1609, 0.9598, 0.3963], ["Nd", 0.0934, 0.4395, 0.264], ["N", 0.4765, 0.4005, 0.3578], ["O", 0.7077, 0.4526, 0.8802], ["Zn", 0.3517, 0.2829, 0.4111], ["Zn", 0.86, 0.2529, 0.6626], ["O", 0.9639, 0.2106, 0.2163], ["Nd", 0.4755, 0.6177, 0.6909], ["Zn", 0.1721, 0.6374, 0.3627], ["O", 0.6097, 0.5714, 0.5512], ["Nd", 0.0715, 0.1332, 0.6369], ["N", 0.0775, 0.5177, 0.5477], ["O", 0.1938, 0.167, 0.5267], ["Nd", 0.8402, 0.2701, 0.3621], ["Zn", 0.619, 0.4255, 0.5897], ["Zn", 0.8456, 0.0373, 0.5614], ["Nd", 0.4256, 0.9196, 0.4554], ["Zn", 0.1517, 0.361, 0.7191], ["O", 0.7069, 0.3646, 0.3423], ["Zn", 0.3385, 0.0114, 0.6615], ["Nd", 0.7298, 0.0986, 0.2508], ["O", 0.0317, 0.9519, 0.3239], ["O", 0.3362, 0.4372, 0.7446], ["Nd", 0.6016, 0.3198, 0.4773], ["O", 0.6582, 0.7979, 0.6496], ["O", 0.9285, 0.1452, 0.3168], ["Zn", 0.095, 0.8005, 0.6396], ["O", 0.9385, 0.3728, 0.4448], ["O", 0.5512, 0.5154, 0.2387], ["Nd", 0.7171, 0.5596, 0.3669], ["Nd", 0.9532, 0.5724, 0.8464], ["O", 0.0499, 0.4009, 0.767], ["O", 0.9515, 0.903, 0.6774], ["O", 0.8763, 0.5417, 0.7638], ["Zn", 0.3112, 0.1511, 0.5812], ["Zn", 0.94, 0.0922, 0.7551], ["N", 0.6133, 0.4884, 0.658], ["O", 0.76, 0.0142, 0.7243], ["Nd", 0.8292, 0.9421, 0.3617], ["Nd", 0.4439, 0.8313, 0.311], ["O", 0.5103, 0.657, 0.8376], ["N", 0.1579, 0.2275, 0.4109], ["Nd", 0.7404, 0.4419, 0.2479], ["O", 0.3563, 0.7403, 0.3929], ["O", 0.0392, 0.6943, 0.376], ["O", 0.1298, 0.9719, 0.7896], ["O", 0.6668, 0.7215, 0.7516], ["O", 0.4164, 0.7582, 0.7512], ["Zn", 0.9277, 0.5411, 0.5777], ["O", 0.7924, 0.6509, 0.2885], ["O", 0.6616, 0.7187, 0.4094], ["Zn", 0.3618, 0.8085, 0.6895], ["O", 0.2099, 0.9906, 0.2332], ["Nd", 0.623, 0.1428, 0.5821], ["O", 0.3003, 0.9451, 0.3329], ["Zn", 0.3949, 0.0665, 0.2224], ["O", 0.4716, 0.6365, 0.3147], ["Zn", 0.5731, 0.2037, 0.7365], ["N", 0.3103, 0.6499, 0.6442], ["Nd", 0.6513, 0.5716, 0.8114], ["N", 0.8897, 0.0277, 0.8201], ["O", 0.192, 0.8468, 0.466], ["Zn", 0.645, 0.6979, 0.2744], ["O", 0.1968, 0.3114, 0.8385], ["N", 0.4156, 0.8, 0.5245], ["O", 0.4735, 0.9418, 0.2254], ["Zn", 0.4013, 0.433, 0.2972], ["N", 0.2016, 0.8391, 0.7062], ["O", 0.4829, 0.2601, 0.5534], ["O", 0.6689, 0.044, 0.8755], ["Nd", 0.2919, 0.223, 0.7879], ["N", 0.7499, 0.2988, 0.7016], ["Zn", 0.407, 0.8009, 0.5947], ["Zn", 0.0835, 0.9155, 0.7234], ["O", 0.7497, 0.0569, 0.4062], ["O", 0.1056, 0.1688, 0.7201], ["Nd", 0.0815, 0.0969, 0.2518], ["O", 0.9698, 0.9224, 0.4487], ["Nd", 0.749, 0.7191, 0.4889], ["Nd", 0.3571, 0.41, 0.534], ["Zn", 0.0532, 0.1282, 0.4689], ["Nd", 0.4813, 0.1836, 0.3317], ["N", 0.9412, 0.6181, 0.6444], ["Nd", 0.0912, 0.9179, 0.5273], ["Zn", 0.2568, 0.6337, 0.519], ["O", 0.7509, 0.3813, 0.5599], ["O", 0.5377, 0.3246, 0.7946], ["O", 0.8337, 0.3179, 0.834], ["Zn", 0.1526, 0.5166, 0.6129], ["Zn", 0.7851, 0.8584, 0.7089], ["Zn", 0.9935, 0.3428, 0.522], ["Nd", 0.9734, 0.233, 0.8611], ["O", 0.4067, 0.1388, 0.4223], ["Nd", 0.427, 0.5746, 0.4016], ["N", 0.1915, 0.9816, 0.6113], ["O", 0.3959, 0.1656, 0.708], ["Zn", 0.6567, 0.9748, 0.6606], ["O", 0.7735, 0.5399, 0.4492], ["N", 0.9318, 0.1615, 0.5088], ["O", 0.5382, 0.0592, 0.7865], ["O", 0.8704, 0.8869, 0.5564], ["O", 0.0603, 0.353, 0.6561], ["O", 0.6141, 0.0757, 0.3216], ["Nd", 0.2863, 0.5483, 0.8159], ["Nd", 0.9982, 0.6037, 0.461], ["Zn", 0.8469, 0.3392, 0.7639], ["Nd", 0.6309, 0.8962, 0.8001], ["Nd", 0.0902, 0.7915, 0.2852], ["Zn", 0.7674, 0.4745, 0.6845], ["Nd", 0.7875, 0.7128, 0.6165], ["O", 0.2137, 0.6744, 0.2903], ["Zn", 0.445, 0.3256, 0.6707], ["O", 0.5534, 0.2228, 0.2448], ["Zn", 0.1315, 0.2594, 0.3437], ["O", 0.929, 0.6878, 0.5297], ["O", 0.86, 0.3342, 0.2738], ["O", 0.4646, 0.4179, 0.4643], ["Nd", 0.601, 0.2129, 0.8552], ["Zn", 0.1108, 0.3728, 0.4291], ["O", 0.9844, 0.5856, 0.228], ["O", 0.7002, 0.8863, 0.2817], ["O", 0.1003, 0.4396, 0.3566], ["N", 0.4814, 0.9633, 0.6421], ["N", 0.7988, 0.109, 0.615], ["H", 0.4401, 0.88, 0.1978], ["H", 0.0058, 0.6172, 0.1942], ["H", 0.5008, 0.5065, 0.209], ["H", 0.9701, 0.224, 0.1809], ["H", 0.6603, 0.0027, 0.9074], ["H", 0.1395, 0.5058, 0.9141], ["H", 0.7017, 0.4859, 0.9125], ["H", 0.2891, 0.0593, 0.8844]]}, "structure_after_r2scan": {"lattice_angstrom": [[11.424, 0.0, 0.0], [-5.712, 9.894, 0.0], [0.0, 0.0, 27.003]], "sites_fractional": [["W", 0.2082, 0.6533, 0.0495], ["Se", 0.8734, 0.3198, 0.9875], ["Se", 0.8747, 0.3188, 0.1123], ["W", 0.3742, 0.9865, 0.0491], ["Se", 0.04, 0.653, 0.9881], ["Se", 0.0429, 0.6556, 0.111], ["W", 0.2111, 0.1537, 0.0484], ["Se", 0.8726, 0.8186, 0.9879], ["Se", 0.877, 0.8227, 0.1128], ["W", 0.3761, 0.4861, 0.0505], ["Se", 0.0409, 0.1529, 0.9872], ["Se", 0.0452, 0.1535, 0.1092], ["W", 0.5404, 0.8185, 0.05], ["Se", 0.2102, 0.4862, 0.9886], ["Se", 0.207, 0.4859, 0.1116], ["W", 0.5397, 0.3185, 0.051], ["Se", 0.2078, 0.9857, 0.9867], ["Se", 0.209, 0.9876, 0.1111], ["W", 0.7082, 0.656, 0.0518], ["Se", 0.3777, 0.3219, 0.9875], ["Se", 0.3733, 0.3181, 0.1124], ["W", 0.8743, 0.9854, 0.0496], ["Se", 0.5423, 0.6528, 0.9885], ["Se", 0.5399, 0.6535, 0.113], ["W", 0.7081, 0.1538, 0.0499], ["Se", 0.3749, 0.8192, 0.9874], ["Se", 0.3735, 0.82, 0.1112], ["W", 0.8759, 0.4856, 0.0507], ["Se", 0.5419, 0.1549, 0.9879], ["Se", 0.54, 0.1511, 0.1121], ["W", 0.0412, 0.8217, 0.0495], ["Se", 0.7081, 0.4885, 0.9918], ["Se", 0.7084, 0.4861, 0.113], ["W", 0.0402, 0.32, 0.0493], ["Se", 0.7072, 0.9858, 0.9884], ["Se", 0.7075, 0.9862, 0.1116], ["O", 0.8516, 0.7175, 0.8434], ["O", 0.1403, 0.6785, 0.8004], ["O", 0.2706, 0.5082, 0.4766], ["O", 0.2805, 0.2938, 0.6187], ["N", 0.2046, 0.3169, 0.278], ["Zn", 0.924, 0.8992, 0.826], ["O", 0.0696, 0.492, 0.8805], ["O", 0.6191, 0.1294, 0.4947], ["Nd", 0.2762, 0.9031, 0.7876], ["O", 0.33, 0.0879, 0.85], ["Nd", 0.0565, 0.5948, 0.7131], ["Zn", 0.7945, 0.1507, 0.4764], ["Nd", 0.1603, 0.9507, 0.3968], ["Nd", 0.0858, 0.4436, 0.2702], ["N", 0.4748, 0.3955, 0.3586], ["O", 0.6923, 0.4474, 0.878], ["Zn", 0.3536, 0.2799, 0.4145], ["Zn", 0.8609, 0.2707, 0.6558], ["O", 0.9208, 0.1324, 0.2134], ["Nd", 0.4672, 0.6176, 0.6944], ["Zn", 0.1741, 0.6398, 0.3648], ["O", 0.6078, 0.5649, 0.5508], ["Nd", 0.0573, 0.1216, 0.6386], ["N", 0.0804, 0.5341, 0.5467], ["O", 0.2109, 0.1664, 0.5179], ["Nd", 0.8432, 0.262, 0.3661], ["Zn", 0.6146, 0.4233, 0.5948], ["Zn", 0.842, 0.036, 0.5594], ["Nd", 0.4245, 0.9282, 0.4588], ["Zn", 0.1321, 0.3654, 0.719], ["O", 0.7164, 0.3649, 0.3459], ["Zn", 0.3129, 0.012, 0.6609], ["Nd", 0.7239, 0.0821, 0.2606], ["O", 0.0216, 0.942, 0.3296], ["O", 0.3135, 0.4464, 0.7457], ["Nd", 0.6126, 0.3314, 0.4858], ["O", 0.646, 0.7998, 0.6521], ["O", 0.9217, 0.1354, 0.3196], ["Zn", 0.0742, 0.8029, 0.6386], ["O", 0.9385, 0.3769, 0.4465], ["O", 0.5563, 0.5139, 0.2417], ["Nd", 0.7051, 0.5488, 0.3723], ["Nd", 0.9236, 0.5618, 0.8353], ["O", 0.0226, 0.3915, 0.7699], ["O", 0.9312, 0.8988, 0.6786], ["O", 0.8584, 0.5357, 0.7543], ["Zn", 0.3001, 0.1477, 0.5799], ["Zn", 0.9201, 0.0838, 0.7566], ["N", 0.5939, 0.4952, 0.6593], ["O", 0.7392, 0.0062, 0.728], ["Nd", 0.828, 0.9359, 0.369], ["Nd", 0.4409, 0.8267, 0.3154], ["O", 0.486, 0.6726, 0.8438], ["N", 0.1676, 0.249, 0.4121], ["Nd", 0.7258, 0.4237, 0.2601], ["O", 0.3583, 0.7478, 0.3964], ["O", 0.0508, 0.709, 0.3785], ["O", 0.1081, 0.9735, 0.7896], ["O", 0.6416, 0.7183, 0.7568], ["O", 0.3971, 0.7594, 0.7553], ["Zn", 0.924, 0.5481, 0.5782], ["O", 0.7899, 0.6431, 0.2966], ["O", 0.6591, 0.7151, 0.4111], ["Zn", 0.3593, 0.8205, 0.6924], ["O", 0.1693, 0.9624, 0.2339], ["Nd", 0.6202, 0.1427, 0.5831], ["O", 0.303, 0.9607, 0.3232], ["Zn", 0.3588, 0.0358, 0.2485], ["O", 0.4545, 0.626, 0.3182], ["Zn", 0.5522, 0.1511, 0.7136], ["N", 0.3153, 0.6643, 0.6473], ["Nd", 0.6181, 0.5808, 0.822], ["N", 0.8667, 0.0288, 0.8237], ["O", 0.1897, 0.8484, 0.4691], ["Zn", 0.6355, 0.6865, 0.2823], ["O", 0.1888, 0.3284, 0.8372], ["N", 0.4235, 0.8231, 0.5295], ["O", 0.4739, 0.9405, 0.2333], ["Zn", 0.3923, 0.4222, 0.2991], ["N", 0.1873, 0.8416, 0.7045], ["O", 0.4816, 0.2548, 0.5592], ["O", 0.5905, 0.0237, 0.8715], ["Nd", 0.2748, 0.2319, 0.7852], ["N", 0.7284, 0.2947, 0.6916], ["Zn", 0.4127, 0.8133, 0.5992], ["Zn", 0.0596, 0.9052, 0.725], ["O", 0.7778, 0.0695, 0.4141], ["O", 0.0846, 0.1741, 0.7196], ["Nd", 0.0683, 0.0885, 0.2612], ["O", 0.9749, 0.9305, 0.4469], ["Nd", 0.7459, 0.7077, 0.4901], ["Nd", 0.3544, 0.4021, 0.5317], ["Zn", 0.0579, 0.1341, 0.4669], ["Nd", 0.4915, 0.1814, 0.3416], ["N", 0.9227, 0.6227, 0.6438], ["Nd", 0.0797, 0.9188, 0.5255], ["Zn", 0.2685, 0.6493, 0.5205], ["O", 0.7463, 0.3807, 0.5614], ["O", 0.5006, 0.354, 0.8016], ["O", 0.8004, 0.3141, 0.8258], ["Zn", 0.1616, 0.5424, 0.6111], ["Zn", 0.7655, 0.8491, 0.713], ["Zn", 0.0055, 0.3535, 0.5283], ["Nd", 0.9676, 0.2584, 0.8471], ["O", 0.3943, 0.1234, 0.4234], ["Nd", 0.4272, 0.5731, 0.4037], ["N", 0.1645, 0.9844, 0.6108], ["O", 0.3786, 0.1692, 0.7072], ["Zn", 0.6589, 0.9814, 0.6613], ["O", 0.7768, 0.5368, 0.451], ["N", 0.9514, 0.1756, 0.5132], ["O", 0.5118, 0.0569, 0.7776], ["O", 0.854, 0.8772, 0.5533], ["O", 0.0517, 0.4016, 0.6616], ["O", 0.6121, 0.0659, 0.3333], ["Nd", 0.2695, 0.5601, 0.8141], ["Nd", 0.0019, 0.6085, 0.4628], ["Zn", 0.8198, 0.3296, 0.755], ["Nd", 0.6039, 0.899, 0.8006], ["Nd", 0.0634, 0.7759, 0.2884], ["Zn", 0.7483, 0.4807, 0.6884], ["Nd", 0.7682, 0.7124, 0.6171], ["O", 0.2053, 0.6744, 0.2921], ["Zn", 0.4273, 0.3261, 0.6685], ["O", 0.5288, 0.2099, 0.255], ["Zn", 0.1347, 0.2714, 0.3454], ["O", 0.9269, 0.6888, 0.5278], ["O", 0.8529, 0.3163, 0.274], ["O", 0.4756, 0.4229, 0.4635], ["Nd", 0.5719, 0.2191, 0.8415], ["Zn", 0.1109, 0.3796, 0.4346], ["O", 0.9609, 0.573, 0.2308], ["O", 0.6842, 0.8725, 0.2931], ["O", 0.0868, 0.4391, 0.3568], ["N", 0.4815, 0.9864, 0.6496], ["N", 0.8036, 0.1108, 0.6159], ["H", 0.4382, 0.8793, 0.2056], ["H", 0.9876, 0.61, 0.198], ["H", 0.5021, 0.5017, 0.2128], ["H", 0.9339, 0.1549, 0.1789], ["H", 0.6141, 0.9962, 0.9018], ["H", 0.1134, 0.5258, 0.9119], ["H", 0.7054, 0.4907, 0.9096], ["H", 0.2531, 0.0574, 0.8715]]}, "definitions": "The barrier for holes is the channel's valence edge less the insulator's, and that for electrons is the insulator's conduction edge less the channel's. By our own rule, the glass's valence edge passes over one filled level for every 20 anions, which in oxides usually puts it 0.2 to 0.7 eV under the highest, and with nitrogen can put it further. Its conduction edge passes over up to as many empty levels that are spread over fewer than ten atoms.", "run_times": ["r²SCAN and HSE06 on the channel in our DFT code, 2 runs (3 to 12 atoms): 24 to 45 s each on 16 vCPUs (AMD EPYC, Intel Xeon).", "melt, quench and vibrations of the glass with PET-MAD, 6 runs (111 atoms): 987 to 1,291 s each on 4 vCPUs (Intel Xeon).", "r²SCAN relaxation of the glass in our DFT code, with no result: 482 s on 16 vCPUs (AMD EPYC).", "r²SCAN relaxation of the glass in our DFT code, 5 runs (111 atoms): 195 to 603 s each on 16 vCPUs (AMD EPYC).", "levels of the glass in our DFT code, once with HSE06 and twice with dielectric-dependent PBE0, 5 runs (111 atoms): 433 to 662 s each on 16 vCPUs (AMD EPYC, Intel Xeon).", "melt and quench of the film with PET-MAD, 16 runs (144 atoms): 1,011 to 2,957 s each on 4 vCPUs (AMD EPYC, Intel Xeon).", "relaxation of the sheet on the film with PET-MAD and D3, 16 runs (180 atoms): 258 to 596 s each on 4 vCPUs (AMD EPYC, Intel Xeon).", "r²SCAN+rVV10 relaxation of the stack in our DFT code, 16 runs (180 atoms): 125 to 251 s each on 16 vCPUs (AMD EPYC)."]}